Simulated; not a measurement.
{"formula": "Ca2PuZrN4", "space_group": "P2/m", "property": "band gap", "method": {"name": "HSE06, without phonons or spin–orbit coupling", "program": "dft", "known_error": "We have no test on such magnets, and in our tests on four magnetic dioxides of actinides HSE06 missed the measured gap by 0.3 eV on average."}, "notes": ["Whether the gap is direct is judged in the zone of the magnetic cell, which is twice as large as the crystal's primitive cell and folds its bands.", "Spin–orbit coupling, which is left out, splits the 5f bands of plutonium, and may change this gap markedly.", "HSE06 with spin–orbit coupling isn't set up here for magnets.", "The remaining notes are on the crystal's structure and ground state.", "A partly filled 5f shell has several states in r²SCAN, and a calculation can end in one that is up to 0.1 eV per atom above the lowest, with another gap and another ranking of the magnetic orders.", "r²SCAN puts the filled 5f levels of plutonium too high and the empty ones too low, so the real gap may be much wider than r²SCAN's.", "The ground state's two gaps alone don't show whether spin–orbit coupling has inverted the bands.", "r²SCAN can choose the wrong magnetic order, or give one to a crystal that really has none."], "caution": "The crystal's structure or ground state is in some doubt; see the notes after the results.", "structure": {"cell": {"a": 5.907, "b": 3.401, "c": 5.966, "beta": 109.19}, "sites": [["Ca", "1a", 0, 0, 0], ["Ca", "1e", 0.5, 0.5, 0], ["Pu", "1f", 0, 0.5, 0.5], ["Zr", "1g", 0.5, 0, 0.5], ["N", "2m", 0.2483, 0, 0.7161], ["N", "2n", 0.2679, 0.5, 0.2823]], "relaxed_in": "r²SCAN", "starting_structure": "a calculated one from the Alexandria database"}, "values": {"band_gap_eV": 1.47, "gap_type": "indirect", "least_direct_gap_eV": 1.53, "band_gap_with_spin_orbit_eV": null}, "ground_state": {"method": "r²SCAN", "program": "dft", "energy_above_hull_meV_per_atom": 8, "band_gap_eV": 0.49, "band_gap_with_spin_orbit_eV": 0.27, "magnetic_order": "antiferromagnetic", "kind_of_order_is_decided_in_this_method": false}, "notes_on_the_results": {"notes": ["The remaining notes are on the crystal's structure and ground state.", "The ground state's moments on plutonium are the spins alone, without the orbital moments that spin–orbit coupling brings. The real moments on plutonium, and their order, may be quite different, or they may vanish.", "The magnetic order is undecided, since the lowest states are too close to rank with confidence.", "The gap depends on the order: in r²SCAN and on the same k-points, another state, with a net moment of 4.0 μB per formula unit, has no gap."]}, "run_times": {"this_property": ["HSE06 single point with band energies, 2 runs (16 atoms, 30 k-points, bands at 7 k-points, spin-polarised): 9.0 to 9.4 min each on 16 vCPUs (Intel Xeon).", "PBEsol+U single point, 2 runs (16 atoms, 18 k-points, spin-polarised): 15 to 16 s each on 4 vCPUs (Intel Xeon).", "PBEsol+U search for the lowest filling of the orbitals (16 atoms, 18 k-points, spin-polarised, light settings): 81 s on 4 vCPUs (Intel Xeon).", "Together these used 5.0 vCPU-hours."]}}